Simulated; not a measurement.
{"formula": "KNd3Te8", "space_group": "P2_1/c", "property": "refractive index and optical absorption", "method": {"name": "r²SCAN+rVV10 by independent particles, moved to HSE06's gap, without excitons, local fields, phonons or spin–orbit coupling", "program": "our DFT code", "known_error": "We have no test with 4f electrons held in the core, and in our tests on 54 other crystals with direct gaps over 1.2 eV, it missed the refractive index measured below the gap by 3% on average."}, "notes": ["Local fields, which are strong in a molecule or a molecular ion, would lower the index most along its bonds, and can halve the birefringence. If p, d or f levels of Te form a band edge, spin–orbit coupling mixes them, which can brighten a weak or forbidden transition, though not one that parity forbids, and can shrink the spread between polarisations. The 4f electrons of Nd are held in the core, so every transition from or to them is missing, and the real crystal can absorb light below these onsets.", "The onsets share the error of HSE06's gap. In our tests on six semiconductors with 4f electrons in the core, HSE06's gap was narrower than the measured one, mostly an edge of absorption, by 0.35 eV on average and by up to 0.6.", "Coordinates of k are in the reciprocal axes of the conventional cell.", "The remaining notes are on the crystal's structure and ground state.", "Nd is calculated as trivalent, with its 4f electrons held in the core, so their moment and levels are left out. Its PAW file is pslibrary's, regenerated with an added f projector that was set by agreement with VASP.", "Without spin–orbit coupling, a narrow gap in r²SCAN+rVV10 of a compound of Sb, Te, Hg or Tl can be too wide as well as too narrow.", "With spin–orbit coupling a gap in r²SCAN+rVV10 is usually too narrow, so it needn't be nearer the real one than the gap without.", "The ground state's values with spin–orbit coupling are our DFT code's without it, plus the changes that VASP finds in r²SCAN, since our DFT code can't add it with our PAW files that hold 4f electrons in the core."], "caution": "Some of these results are doubtful; see the notes after them.", "structure": {"cell": {"a": 13.926, "b": 12.906, "c": 8.976, "beta": 99.24}, "sites": [["K", "4e", 0.0361, 0.091, 0.2591], ["Nd", "4e", 0.3438, 0.7492, 0.0864], ["Nd", "4e", 0.3475, 0.0849, 0.0799], ["Nd", "4e", 0.3496, 0.084, 0.5948], ["Te", "4e", 0.1568, 0.7243, 0.7896], ["Te", "4e", 0.1636, 0.5802, 0.5509], ["Te", "4e", 0.1644, 0.579, 0.0308], ["Te", "4e", 0.1656, 0.0967, 0.7911], ["Te", "4e", 0.1679, 0.2493, 0.542], ["Te", "4e", 0.4116, 0.5797, 0.8507], ["Te", "4e", 0.4136, 0.5855, 0.356], ["Te", "4e", 0.4171, 0.2454, 0.3545]], "relaxed_in": "r²SCAN+rVV10", "starting_structure": "a calculated one from the Materials Project"}, "values": {"refractive_index_at_long_wavelengths": 4.1, "electronic_permittivity": 17.7, "refractive_index_at_589_nm": 2.56, "refractive_index_at_589_nm_by_polarisation": {"along c": 2.46, "along b": 2.26, "perpendicular to the bc plane": 2.97}, "birefringence_at_long_wavelengths": 2.212, "birefringence_at_589_nm": 0.707, "abbe_number": null, "onset_of_direct_absorption_at_1_per_μm_eV": 1.07, "onset_above_band_gap_eV": 0.18, "onset_of_direct_absorption_at_10_per_μm_eV": 1.23, "direct_absorption_at_589_nm_per_μm": 50, "efficiency_of_an_ideal_solar_cell_0.5_μm_thick_by_direct_absorption_percent": 25.2}, "ground_state": {"method": "r²SCAN+rVV10", "program": "our DFT code", "energy_above_hull_meV_per_atom": 0, "magnetic_order_without_4f_moments": "none"}, "notes_on_the_results": {"notes": ["Every transition is moved up by 0.31 eV, which makes the least direct gap 0.92 eV, as in HSE06. The band gap in HSE06 is 0.89 eV, and without phonons nothing is absorbed between the two.", "The transition across r²SCAN+rVV10's least direct gap, at the zone-boundary point k = (0.5, 0, 0), is forbidden or nearly so: its Kane energy 2|p|²/m is under 0.01 eV. The first transition at that point whose mean Kane energy is 1 eV or more lies 0.43 eV higher.", "Some polarisation reaches 1 per μm at 1.04 eV, and at 1.29 eV all of them do, a spread of 0.24 eV. The first polarisation lies along c and the last perpendicular to the bc plane, 90° apart.", "Up to 8 eV, the mean ε₂, smoothed by 0.1 eV, has peaks of 37 at 1.5 eV and 11 at 5.0 eV.", "Light of 589 nm lies above the direct gap, so the index there is the real part of a complex one, which we haven't tested and which can change fast with the wavelength. The mean index doesn't rise from 656 nm to 486, where it is 3.02 and 2.38, so it has no Abbe number.", "The mean indices, the absorption, its onsets and the efficiency are from n and k averaged over the three principal polarisations, whose permittivities are the eigenvalues of the complex tensor. The electronic permittivity is the mean of those eigenvalues in the static limit, and so needn't be the mean index squared. At 589 nm the three polarisations have indices of 2.26, 2.46 and 2.97, and coefficients 4πk/λ of 71, 74 and 5.4 per μm. The onsets that are given for single polarisations are for linear ones, which needn't be these. Where the polarisations differ much, a real film or powder can be far from their mean, depending on its grains' size and orientation. Strong transitions at lower photon energies push at least one polarisation's ε₁ near or below zero there. Local fields and those transitions' lifetimes would move and weaken that resonance, so the values at this wavelength are only rough.", "Sunlight (AM1.5G) offers 52.1 mA/cm² above the band gap of 0.89 eV, of which a film 500 nm thick on a mirror, with no reflection at its front, absorbs 45.6. With only the radiative loss of a perfect absorber with that gap, a film's efficiency would be 25.2%.", "Spin–orbit coupling, which is left out, narrows the least direct gap by an estimated 0.24 eV, and may move the onsets by as much.", "The remaining notes are on the crystal's structure and ground state.", "The ground state's band edges weren't searched for again with spin–orbit coupling, so its gap with that may be too wide."]}, "run_times": {"this_property": ["Our DFT code, HSE06 single point with band energies (48 atoms, 4 k-points, bands at 3 k-points): 1.7 h on 32 vCPUs (AMD EPYC).", "Our DFT code, r²SCAN+rVV10 single point with independent-particle optics (48 atoms, 24 k-points, 672 bands, k·p interpolation between the k-points): 5.2 min on 16 vCPUs (Intel Xeon).", "Our DFT code, r²SCAN+rVV10 single point with independent-particle optics (48 atoms, 24 k-points, 1 k-point for the optics, 138 empty bands): 5.1 min on 16 vCPUs (Intel Xeon).", "Together these used 58 vCPU-hours."]}}